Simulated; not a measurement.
{"formula": "SrPtF6", "space_group": "R-3", "property": "electric field gradients and quadrupole couplings", "method": {"name": "r²SCAN", "program": "dft", "known_error": "In our tests on 74 crystals, 83 quadrupole couplings of various elements lay typically 10% from the measured ones, and within 25% four times in five, though small ones can be far off."}, "notes": ["The gradients are for atoms at rest. Vzz is the tensor's principal value of largest size. A coupling is the size of eQVzz/h, for the isotope's tabulated quadrupole moment Q (Stone, IAEA, INDC(NDS)-0833, 2021).", "Spin–orbit coupling is left out, which can move the gradients at and beside Pt. In our tests it moved some heavy elements' by next to nothing, and Bi's in Bi₂Se₃ by over half.", "The remaining notes are on the crystal's structure and ground state.", "In our tests on compounds of Rh, Ir, Pd, Pt or Au with oxygen or a halogen, the gap in r²SCAN was typically 30 to 50% narrower than HSE06's, which may itself be too wide.", "With spin–orbit coupling a gap in r²SCAN is usually too narrow, so it needn't be nearer the real one than the gap without."], "caution": "The crystal's structure or ground state is in some doubt; see the notes after the results.", "values": {"sites": {"Sr": {"Vzz_1e21_V_per_m2": -0.92, "asymmetry": 0.0, "Vzz_axis": "along c", "isotope": "87Sr", "quadrupole_coupling_size_MHz": 6.76, "highest_NQR_line_MHz": 1.13}, "Pt": {"Vzz_1e21_V_per_m2": null}, "F": {"Vzz_1e21_V_per_m2": 21.2, "asymmetry": 0.06}}}, "structure": {"cell": {"a": 5.315, "c": 15.408}, "sites": [["Sr", "3a", 0, 0, 0], ["Pt", "3b", 0, 0, 0.5], ["F", "18f", 0.0262, 0.306, 0.4251]], "relaxed_in": "r²SCAN", "starting_structure": "a calculated one, made by putting other elements into a structure from the Materials Project or the Crystallography Open Database and relaxing it with the learned potential PET-OMat"}, "ground_state": {"method": "r²SCAN", "program": "dft", "energy_above_hull_meV_per_atom": 36, "magnetic_order": "none"}, "notes_on_the_results": {"notes": ["In 10²¹ V/m², Vzz comes out as +0.94 (asymmetry 0.00) at Pt. That isn't given as a value, since it's what is left of large parts that cancel, on which our codes have disagreed.", "The remaining notes are on the crystal's structure and ground state.", "The crystal lies 36 meV per atom above another structure of this formula, one from our own calculations in space group R-3 too but with its atoms arranged differently."]}, "run_times": {"this_property": ["r²SCAN single point with electric field gradients (8 atoms, 7×7×7 k-mesh): 11 s on 4 vCPUs (AMD EPYC)."]}}